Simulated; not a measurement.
{"formula": "La10MgTi7O30", "space_group": "P3", "property": "refractive index and optical absorption", "method": {"name": "r²SCAN by independent particles, moved to HSE06's gap, without excitons, local fields, phonons or spin–orbit coupling", "program": "dft", "known_error": "In our tests on 54 crystals with direct gaps over 1.2 eV, it missed the refractive index measured below the gap by 3% on average, while Abbe numbers were about a quarter too high, and absorption near the edge was often only half the measured."}, "notes": ["r²SCAN misplaces the f levels of La, so the transitions from or to them are unreliable.", "The onsets share the error of HSE06's gap. In our tests on 25 oxides of early transition metals to which it gave 2 to 4 eV, HSE06 missed the measured gap, mostly an edge of absorption, by 0.4 eV on average, and was usually too wide.", "The remaining notes are on the crystal's structure and ground state.", "The gap in r²SCAN is typically 20 to 30% too narrow, by our tests."], "structure": {"cell": {"a": 5.571, "c": 22.079}, "sites": [["La", "1a", 0, 0, 0], ["La", "1a", 0, 0, 0.1788], ["La", "1a", 0, 0, 0.4845], ["La", "1a", 0, 0, 0.6727], ["La", "1b", "1/3", "2/3", 0.0781], ["La", "1b", "1/3", "2/3", 0.3892], ["La", "1b", "1/3", "2/3", 0.5634], ["La", "1b", "1/3", "2/3", 0.8919], ["La", "1c", "2/3", "1/3", 0.2877], ["La", "1c", "2/3", "1/3", 0.7829], ["Mg", "1a", 0, 0, 0.3332], ["Ti", "1a", 0, 0, 0.8358], ["Ti", "1b", "1/3", "2/3", 0.234], ["Ti", "1b", "1/3", "2/3", 0.7298], ["Ti", "1c", "2/3", "1/3", 0.1246], ["Ti", "1c", "2/3", "1/3", 0.4386], ["Ti", "1c", "2/3", "1/3", 0.622], ["Ti", "1c", "2/3", "1/3", 0.9438], ["O", "3d", 0.0046, 0.5688, 0.9787], ["O", "3d", 0.0072, 0.4306, 0.4802], ["O", "3d", 0.1063, 0.3413, 0.2794], ["O", "3d", 0.1084, 0.7747, 0.7837], ["O", "3d", 0.3278, 0.095, 0.0852], ["O", "3d", 0.3292, 0.2307, 0.5876], ["O", "3d", 0.3346, 0.1097, 0.8808], ["O", "3d", 0.3456, 0.2387, 0.3835], ["O", "3d", 0.4374, 0.4387, 0.1801], ["O", "3d", 0.4438, 0.0019, 0.6864]], "relaxed_in": "r²SCAN", "starting_structure": "a calculated one from the Materials Project"}, "values": {"refractive_index_at_long_wavelengths": 2.22, "electronic_permittivity": 4.91, "refractive_index_at_589_nm": 2.28, "refractive_index_at_589_nm_by_polarisation": {"across c": 2.32, "along c": 2.2}, "birefringence_at_long_wavelengths": 0.107, "birefringence_at_589_nm": 0.116, "abbe_number": 27, "onset_of_direct_absorption_at_1_per_μm_eV": 4.49, "onset_above_band_gap_eV": 0.68, "onset_of_direct_absorption_at_10_per_μm_eV": 4.85, "direct_absorption_at_589_nm_per_μm": 0, "efficiency_of_an_ideal_solar_cell_0.5_μm_thick_by_direct_absorption_percent": 0.0}, "ground_state": {"method": "r²SCAN", "program": "dft", "energy_above_hull_meV_per_atom": 16, "magnetic_order": "none"}, "notes_on_the_results": {"notes": ["Every transition is moved up by 1.07 eV, which makes the least direct gap 3.88 eV, as in HSE06. The band gap in HSE06 is 3.80 eV, and without phonons nothing is absorbed between the two.", "The transition across r²SCAN's least direct gap, at M, is forbidden or nearly so: its Kane energy 2|p|²/m is under 0.01 eV. The first transition at that point whose mean Kane energy is 1 eV or more lies 1.26 eV higher.", "Direct absorption that is under 1 per μm, but can still matter in a thick piece, begins at the least direct gap of 3.88 eV.", "Some polarisation reaches 1 per μm at 4.36 eV, and at 4.53 eV all of them do, a spread of 0.17 eV. By axis, it is first reached at 4.53 eV across c and 4.36 eV along c.", "Up to 11 eV, the mean ε₂, smoothed by 0.1 eV, has peaks of 5.7 at 6.1 eV and 6.6 at 10.0 eV."]}, "run_times": {"this_property": ["HSE06 single point with band energies (48 atoms, 16 k-points, bands at 2 k-points): 2.3 min on 32 vCPUs (Intel Xeon).", "r²SCAN single point with independent-particle optics (48 atoms, 36 k-points, 479 bands, k·p interpolation between the k-points): 2.3 min on 16 vCPUs (Intel Xeon).", "r²SCAN single point with independent-particle optics (48 atoms, 36 k-points, 1 k-point for the optics, 227 empty bands): 61 s on 16 vCPUs (Intel Xeon).", "Together these used 2.1 vCPU-hours."]}}